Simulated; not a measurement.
{"formula": "CaSiP2", "space_group": "C2/c", "property": "spin–orbit splittings at the band edges", "method": {"name": "r²SCAN with spin–orbit coupling", "program": "dft", "known_error": "In our tests on 11 semiconductors with no atom heavier than tellurium, r²SCAN's split-off energies were typically 5% under the measured ones (in Carrier and Wei, arXiv:cond-mat/0403409), while its gaps are usually too narrow, and its spin splittings have had only one test against measurement (Sakano et al., arXiv:1205.3005)."}, "notes": ["The bands, and so the gap, were made self-consistent with spin–orbit coupling, with no atom moved.", "The crystal has an inversion, which with time reversal keeps every level twofold, so no band's spins are split.", "Coordinates of k are in the reciprocal axes of the conventional cell.", "The remaining notes are on the crystal's structure and ground state.", "The gap in r²SCAN is typically 20 to 30% too narrow, by our tests."], "caution": "The crystal's structure or ground state is in some doubt; see the notes after the results.", "values": {"r²SCAN_gap_without_the_coupling_eV": 1.22, "r²SCAN_gap_with_the_coupling_eV": 1.22, "valence_top_at": "near k = (0.23, 0.19, −0.04)", "conduction_bottom_at": "Γ", "valence_spin_splitting_meV": 0, "valence_spin_splitting_coefficient_α_eV_Å": 0, "conduction_spin_splitting_meV": 0, "conduction_spin_splitting_coefficient_α_eV_Å": 0}, "structure": {"cell": {"a": 10.233, "b": 10.121, "c": 13.455, "beta": 100.87}, "sites": [["Ca", "8f", 0.0125, 0.1683, 0.388], ["Ca", "8f", 0.2003, 0.4588, 0.1202], ["Si", "8f", 0.1025, 0.1869, 0.6555], ["Si", "8f", 0.1437, 0.4366, 0.843], ["P", "4e", 0, 0.4202, 0.25], ["P", "4e", 0, 0.9425, 0.25], ["P", "8f", 0.0267, 0.332, 0.9451], ["P", "8f", 0.189, 0.0446, 0.5565], ["P", "8f", 0.242, 0.1949, 0.2451]], "relaxed_in": "r²SCAN", "starting_structure": "a calculated one from the Alexandria database"}, "ground_state": {"method": "r²SCAN", "program": "dft", "energy_above_hull_meV_per_atom": 24, "magnetic_order": "none"}, "notes_on_the_results": {"notes": ["Without the coupling, neither edge is a threefold level that lies clear of the other bands, so no split-off energy is given.", "The remaining notes are on the crystal's structure and ground state.", "Another structure of this formula, one from the Materials Project in space group P4_12_12, lies 10 meV per atom below the crystal."]}, "run_times": {"this_property": ["r²SCAN+SOC single point with band energies (32 atoms, 16 k-points, with a search for the band edges over many further k-points): 29 s on 16 vCPUs (AMD EPYC)."]}}